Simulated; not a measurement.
{"formula": "Zr3GeN", "space_group": "Cmcm", "property": "relaxed structure and formation energy", "method": {"name": "r²SCAN", "program": "dft", "known_error": "On compounds other than oxides and halides in our tests, it missed measured formation enthalpies by 0.06 eV per atom and volumes by 1.6% on average. Its competing phases and elements may have used one too. Put on one zero, their energies agreed within 0.13 meV per atom in nine of ten, but about one magnetic run in fifty ended in another state."}, "notes": ["A learned potential took the relaxation's first steps, and DFT finished it. No distortion of lower symmetry was looked for, except any that an order of spins or orbitals brings, so the crystal may be unstable against one.", "The hull is built from a list of measured and predicted phases of these elements, in the same method. Most of those were relaxed by a learned potential and then loosely by DFT, which in a few left the potential's cell as it was.", "In our tests the cohesive energies of 22 transition metals missed by 0.4 eV per atom on average, and a compound carries its elements' errors in proportion.", "The states at the Fermi level are averaged over about 0.1 eV.", "A label such as Zr1 counts that element's sites, in the structure's order.", "The formation energy is relative to ω-Zr (lower in r²SCAN than its usual form), diamond Ge and N₂ molecules.", "Our list of phases has no other structure of this formula, so none was compared."], "structure": {"cell": {"a": 3.501, "b": 11.17, "c": 8.637}, "sites": [["Zr", "4c", 0, 0.0583, 0.25], ["Zr", "8f", 0, 0.3706, 0.052], ["Ge", "4c", 0, 0.7475, 0.25], ["N", "4a", 0, 0, 0]], "relaxed_in": "r²SCAN", "before_relaxation": {"source": "a calculated one from the Alexandria database", "space_group": "Cmcm", "cell": {"a": 3.503, "b": 11.223, "c": 8.71}, "sites": [["Zr", "4c", 0, 0.0571, 0.25], ["Zr", "8f", 0, 0.3707, 0.0514], ["Ge", "4c", 0, 0.7477, 0.25], ["N", "4a", 0, 0, 0]]}}, "values": {"formation_energy_eV_per_atom": -1.303, "energy_above_hull_meV_per_atom": 0, "cohesive_energy_eV_per_atom": 6.45, "band_gap_eV": 0.0, "states_at_fermi_level_per_eV_per_atom": 0.44, "unenhanced_sommerfeld_coefficient_mJ_per_K2_per_mol_of_atoms": 1.03, "density_g_per_cm3": 7.09, "volume_Å3_per_atom": 16.89, "magnetic_order": "none", "dimensions_of_bonding": 3, "is_polar": false, "nearest_neighbours_Å": {"Zr–N": 2.26, "Zr–Ge": 2.74}, "neighbours": {"Zr1": "2 N at 2.26 Å (146° apart), 2 Ge at 2.74 Å and 10 Zr (4 at 3.22, 4 at 3.24 and 2 at 3.50 Å) [1 more Ge at 3.47 Å]", "Zr2": "2 N at 2.31 Å (98° apart), 3 Ge (2 at 2.81 and 1 at 2.92 Å) and 10 Zr at 3.03 to 3.50 Å", "Ge": "8 Zr (2 at 2.74, 4 at 2.81 and 2 at 2.92 Å)", "N": "6 Zr (2 at 2.26 and 4 at 2.31 Å) [NZr₆ octahedron, angles 82 to 98°]"}, "shortest_distances_of_other_pairs_Å": {"Ge–Ge": 3.5}, "lowest_mixture_of_other_formulas": [{"formula": "Zr2Ge", "space_group": "I4/mcm", "share_of_atoms": 0.6, "formation_energy_eV_per_atom": -0.806, "structure_is_by_analogy": true}, {"formula": "ZrN", "space_group": "P6_3/mmc", "share_of_atoms": 0.4, "formation_energy_eV_per_atom": -1.953, "structure_is_from": "our own calculations"}], "energy_above_that_mixture_meV_per_atom": -38}, "notes_on_the_results": {"notes": ["The ZrN in the mixture lies 16 meV per atom below a measured form, which is in space group Fm-3m (COD 1538058).", "The relaxed crystal is itself among the listed phases, one from Alexandria.", "No lower state came from starting with parallel or opposed spins."]}, "run_times": {"relaxation_and_ground_state": ["r²SCAN single point, 9 runs: from 6 s (10 atoms, 192 k-points, light settings) to 52 s (20 atoms, 96 k-points, spin-polarised, light settings) on 4 vCPUs, summing to 4.0 min.", "r²SCAN single point, 2 runs (10 atoms): 6 s (576 k-points) and 8 s (192 k-points, spin-polarised, light settings) on 16 vCPUs.", "r²SCAN relaxation (10 atoms, 288 k-points, 6 steps): 33 s on 4 vCPUs (Intel Xeon Platinum 8488C).", "r²SCAN single point with band energies (10 atoms, 288 k-points, bands at 238 k-points): 13 s on 16 vCPUs (Intel Xeon).", "Together these used 25 vCPU-minutes."]}}